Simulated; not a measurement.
{"formula": "Fe2As", "space_group": "P4/nmm", "property": "relaxed structure and ground state", "method": {"name": "B3LYP", "program": "dft", "in_general": "The crystal is relaxed with density functional theory in a plane-wave PAW code, using B3LYP, a hybrid functional that was fitted to molecules, with a fifth of exact exchange, with spin. DFT starts from a learned potential's guess (PET-MAD or PET-OMat) where that lies near the starting structure, and from the starting structure too where the guess goes far. A few collinear magnetic orders are tried wherever a moment survives, and the relaxation keeps the starting symmetry unless such an order lowers it. All this is at 0 K, for perfectly ordered crystals, without zero-point energy, spin–orbit coupling, a Hubbard U or long-range dispersion forces. Here r²SCAN relaxes each crystal first and searches its magnetic orders. B3LYP then relaxes it again on a coarser k-mesh, and its energy is corrected to the usual mesh by the change that r²SCAN shows between the two. In HSE06, where we tested it, that leaves an error of about 2 meV per atom in an insulator, and up to 20 in a metal. Where both functionals give a crystal no moments and a gap of over 0.15 eV, and r²SCAN shows that the coarser mesh displaces its structure, that is corrected in the same way.", "caveats": ["In a magnetic alloy or element, B3LYP has several states of the d orbitals, and one of lower symmetry may lie below this one. In our tests in HSE06 one did in four of eight such metals, by 0.04 to 0.21 eV per atom. Opposed spins can themselves lower the symmetry and reach such a state, so the difference between the two orders may be off by as much."]}, "notes": ["In a magnetic alloy or element, B3LYP has several states of the d orbitals, and one of lower symmetry may lie below this one. In our tests in HSE06 one did in four of eight such metals, by 0.04 to 0.21 eV per atom. Opposed spins can themselves lower the symmetry and reach such a state, so the difference between the two orders may be off by as much.", "B3LYP began from r²SCAN's result, and ran on a coarser k-mesh. Its energy is corrected to the usual mesh by the change that r²SCAN shows between the two, which in a metal leaves it uncertain by 5 to 20 meV per atom."], "caution": "Some of these results are doubtful; see the notes after them.", "structure": {"origin_choice": 2, "cell": {"a": 3.963, "c": 5.808}, "sites": [["Fe", "2a", 0.75, 0.25, 0], ["Fe", "2c", 0.25, 0.25, 0.2683], ["As", "2c", 0.25, 0.25, 0.7207]], "relaxed_in": "B3LYP", "starting_structure": "a measured one from the Crystallography Open Database", "before_relaxation": {"space_group": "P4/nmm", "origin_choice": 2, "cell": {"a": 3.627, "c": 5.973}, "sites": [["Fe", "2a", 0.75, 0.25, 0], ["Fe", "2c", 0.25, 0.25, 0.33], ["As", "2c", 0.25, 0.25, 0.735]]}}, "values": {"volume_Å3_per_atom": 15.2, "density_g_per_cm3": 6.79, "formation_energy_eV_per_atom": 0.002, "band_gap_eV": 0.0, "magnetic_order": "antiferromagnetic", "net_spin_moment_μB_per_formula_unit": 0.0, "largest_atomic_spin_moment_μB": 3.09}, "measured": ["Measured at an unlisted temperature: a = 3.627 Å and c = 5.973 Å (Arkiv foer Kemi, Mineralogi och Geologi, B 12, 1, 1935; COD 1011298). Cells that old were often given in kX units, and so may be 0.2% too short. The relaxed volume is 16.1% larger. In the measured cell, the relaxed fractional coordinates put the farthest atom 0.37 Å from its measured place. One Fe atom's 5 nearest As in the measured crystal lie at a mean of 2.56 Å, and in the relaxed one the same atoms lie at a mean of 2.77 Å. One Fe atom's 4 nearest Fe in the measured crystal lie at a mean of 2.68 Å, and in the relaxed one the same atoms lie at a mean of 2.52 Å. Either the calculation or the measurement may be at fault, since published coordinates are often much less sure than the cell."], "notes_on_the_results": {"notes": ["Relaxed Fe₂As: space group P4/nmm, 6 atoms in the primitive cell, 15.20 Å³ per atom, 6.79 g/cm³", "Neighbours: Fe1 has 8 Fe (4 at 2.52 and 4 at 2.80 Å) and 4 As at 2.56 Å [FeAs₄ tetrahedron, angles 101 to 114°]. Fe2 has 4 Fe at 2.52 Å and 5 As (1 at 2.63 and 4 at 2.80 Å) [1 more As at 3.18 Å]. As has 9 Fe (4 at 2.56, 1 at 2.63 and 4 at 2.80 Å).", "DFT ends in this structure both from the starting structure and from a learned potential's guess. Those two relaxations were in r²SCAN, from whose result B3LYP went on.", "Formation energy: 0.002 eV per atom, from ferromagnetic bcc Fe (space group Im-3m) and grey As (space group R-3m).", "Magnetism: undecided, since B3LYP can't rank its best parallel and opposed orders. The results here are for the one that is antiferromagnetic, with no net moment. Spins are parallel out to 2.80 Å, and opposed in all of the Fe2–Fe2 pairs at 3.89 Å and in none of the Fe1–Fe1 pairs at 3.96 Å. The spins form (001) layers 1.6 to 2.7 Å apart, three up and three down. The moments within atomic spheres, whose radii are about 0.4 of each atom's shortest bond and so grow with it, are Fe1 ±2.88, Fe2 ±3.09 μB. r²SCAN searched the magnetic orders from 16 collinear starts, and its best with opposed spins was then relaxed in B3LYP, as were parallel spins. In B3LYP it lies 13.7 meV per Fe below them, give or take 30 on these k-meshes, which is too little to rank them. The order that can't be ranked against this one has a net moment. In r²SCAN itself, the best order with opposed spins lies 4.5 meV per Fe below parallel spins.", "r²SCAN had relaxed the crystal to 13.98 Å³ per atom.", "Band gap (B3LYP): none, so it is a metal. The run keeps the crystal's symmetry, so it would miss a gap that needs orbitals or charges to order."]}, "run_times": {"this_calculation": ["r²SCAN single point, 19 runs: from 4 s (6 atoms, 384 k-points, light settings) to 29 s (6 atoms, 972 k-points, spin-polarised) on 4 vCPUs, summing to 4.0 min.", "r²SCAN single point, 8 runs (spin-polarised): from 7 s (12 atoms, 486 k-points) to 18 s (24 atoms, 128 k-points, light settings) on 16 vCPUs, summing to 92 s.", "r²SCAN relaxation, 6 runs (spin-polarised): from 13 s (6 atoms, 490 k-points, 8 steps) to 60 s (24 atoms, 128 k-points, 8 steps) on 16 vCPUs, summing to 2.5 min.", "r²SCAN relaxation (6 atoms, 192 k-points, spin-polarised, 6 steps): 18 s on 4 vCPUs (AMD EPYC).", "r²SCAN single point (6 atoms, 384 k-points, spin-polarised, light settings): 10 s on 4 vCPUs (AMD EPYC).", "B3LYP single point, 2 runs (12 atoms, 147 k-points, spin-polarised): 9.2 to 16 min each on 32 vCPUs (AMD EPYC).", "B3LYP single point, 2 runs (6 atoms, 294 k-points, spin-polarised): 3.2 to 3.6 min each on 16 vCPUs.", "B3LYP relaxation (6 atoms, 294 k-points, spin-polarised, 5 steps): 5.3 min on 16 vCPUs (AMD EPYC).", "B3LYP relaxation (12 atoms, 147 k-points, spin-polarised, 6 steps): 9.6 min on 32 vCPUs (AMD EPYC).", "Together these used 23 vCPU-hours."]}}